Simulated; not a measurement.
{"formula": "ZrTaN", "space_group": "P4/nmm", "property": "optical response and colour of a metal", "method": {"name": "r²SCAN", "program": "dft", "known_error": "In our tests on 21 metals, its reflectance near 633 nm missed the measured one by 4 percentage points in the median, but by 19 to 28 in copper, TiN and AuAl₂, and in an earlier test by 38 in VN."}, "notes": ["The spectrum is that of independent particles, without local fields or spin–orbit coupling. The free electrons' damping isn't calculated, but taken as 0.1 eV. The transitions between bands are smeared by 0.1 eV, and their lifetimes, which would smooth peaks and dips, are left out.", "A reflectance is a flat surface's at normal incidence, and the colour is that of its mirror reflection in daylight. They and ε are means over polarisations. The film is free-standing and has that mean ε, and the sunlight is AM1.5G. The sphere is far smaller than the wavelength, and a value for a range is a mean over photon energy.", "The lowest plasmon is taken as the first energy at which ε₁ rises through zero with an ε₂ under 2, or under 5 if that zero is sharp. The strongest peak of energy loss can lie far higher. Over 8 eV ε₁ often grazes zero, so the plasmon can be many eV wide, and another zero could have counted. Its energy hasn't been tested against measurement."], "values": {"unscreened_plasma_energy_of_free_electrons_eV": 5.26, "least_unscreened_plasma_energy_over_polarisations_eV": 4.56, "polarisation_of_plasmon_and_onset": "across c", "lowest_plasmon_eV": 17.02, "interband_onset_eV": null, "reflectance_percent": {"450 nm": 39, "550 nm": 54, "633 nm": 59, "650 nm": 59}, "permittivity_at_633_nm": {"ε1": -5.8, "ε2": 18}, "interband_ε2": {"0.5 eV": 44, "0.75 eV": 28, "1 eV": 25, "1.25 eV": 26, "1.5 eV": 23, "2 eV": 17, "3 eV": 7.9, "5 eV": 7.6}, "plasmonic_quality_−ε1/ε2_at_633_nm": 0.31, "colour_CIELAB": {"L*": 78, "a*": 0, "b*": 14, "C*": 14}, "sunlight_absorbed_by_an_opaque_piece_percent": 41, "daylight_through_a_10_nm_film_percent": 31, "width_of_hyperbolic_range_eV": 0.0, "absorption_of_a_small_sphere_in_water_um2_per_um3": {"400 to 700 nm": 21, "700 to 1350 nm": 5.8}, "mean_interband_ε2_from_800_to_2500_nm": 27}, "structure": {"origin_choice": 2, "cell": {"a": 3.34, "c": 7.779}, "sites": [["Zr", "2c", 0.25, 0.25, 0.1442], ["Ta", "2c", 0.25, 0.25, 0.5878], ["N", "2c", 0.25, 0.25, 0.859]], "relaxed_in": "r²SCAN", "starting_structure": "a calculated one from the Alexandria database"}, "ground_state": {"method": "r²SCAN", "program": "dft", "energy_above_hull_meV_per_atom": 33, "magnetic_order": "none"}, "notes_on_the_results": {"notes": ["The DFT code found the electrons' ground state again for the spectrum, with its own PAW datasets, at the structure that an earlier build had relaxed. The spectrum's ε₁ includes, at each photon energy, the part from the empty bands above those that are summed, and from the atoms' cores where their datasets allow that.", "The free electrons' plasma energy is 5.26 eV (5.6 across c and 4.6 along c). The plasmon is given for light polarised across c, where the crystal conducts best. That polarisation's ε₁ first rises through zero at 2.60 eV, but with an ε₂ of 6.8 that is too damped to count as a plasmon. The lowest zero that is sharp, or has little loss, is the plasmon at 17.02 eV.", "Up to 8 eV, the mean ε₂ of the transitions between bands has local peaks of 9.7 at 3.9 eV and 9.9 at 6.5 eV. For light polarised across c, the ε₂ of the transitions between bands is already over 1 at 0.3 eV, the lowest energy that is looked at, so no onset is given. A clear window, in which it stays under 1 just above the plasmon, is looked for only where the plasmon lies under 5 eV.", "At 633 nm, depending on the polarisation, it reflects 58% across c and 62% along c, a contrast of 5 points by the unrounded values.", "The absorption of a small sphere of it in water has no strong, clear peak between 0.5 and 5 eV. The sphere's plasmon needs ε₁ near −3.5 and a small ε₂.", "From 2.60 eV to 3.69 eV, ε₁ is negative for one polarisation and positive for another, and that is the widest of several such stretches. But to count as hyperbolic it has to be larger in size than ε₂ in both, and no such range is 0.05 eV wide. Within that stretch it comes nearest at 2.96 eV, where ε is 3.3 + 6.6i across c and −4.9 + 11i along c."]}, "run_times": {"this_property": ["r²SCAN single point with independent-particle optics (6 atoms, 648 k-points, 49 empty bands, k·p interpolation between 324 of the k-points): 42 s on 16 vCPUs (Intel Xeon)."]}}